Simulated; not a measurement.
{"formula": "TbGa", "space_group": "Cmcm", "property": "optical response and colour of a metal", "method": {"name": "r²SCAN", "program": "our DFT code", "known_error": "In our tests on 21 metals, its reflectance near 633 nm missed the measured one by 4 percentage points in the median, but by 19 to 28 in copper, TiN and AuAl₂, and in an earlier test by 38 in VN."}, "notes": ["The spectrum is that of independent particles, without local fields or spin–orbit coupling. The free electrons' damping isn't calculated, but taken as 0.1 eV. The transitions between bands are smeared by 0.1 eV, and their lifetimes, which would smooth peaks and dips, are left out.", "A reflectance is a flat surface's at normal incidence, and the colour is that of its mirror reflection in daylight. They and ε are means over polarisations. The film is free-standing and has that mean ε, and the sunlight is AM1.5G. The sphere is far smaller than the wavelength, and a value for a range is a mean over photon energy.", "These are the figures of the magnetic order that is given, and can change much with that order. The plasma energy and colour can be far off if the moments are false. The 4f electrons of Tb are held in the core, so every transition from or to them is missing.", "The lowest plasmon is taken as the first energy at which ε₁ rises through zero with an ε₂ under 2, or under 5 if that zero is sharp. The strongest peak of energy loss can lie far higher. Over 8 eV ε₁ often grazes zero, so the plasmon can be many eV wide, and another zero could have counted. Its energy hasn't been tested against measurement.", "The remaining notes are on the crystal's structure and ground state.", "Tb is calculated as trivalent, with its 4f electrons held in the core, so their moment and levels are left out. Its PAW file is pslibrary's, regenerated with an added f projector that was set by agreement with VASP."], "caution": "The crystal's structure or ground state is in some doubt; see the notes after the results.", "structure": {"cell": {"a": 4.334, "b": 10.894, "c": 4.069}, "sites": [["Tb", "4c", 0, 0.1392, 0.25], ["Ga", "4c", 0, 0.4261, 0.25]], "relaxed_in": "r²SCAN", "starting_structure": "a measured one from the Crystallography Open Database"}, "values": {"unscreened_plasma_energy_of_free_electrons_eV": 3.12, "least_unscreened_plasma_energy_over_polarisations_eV": 2.52, "polarisation_of_plasmon_and_onset": "along c", "lowest_plasmon_eV": 13.52, "interband_onset_eV": null, "reflectance_percent": {"450 nm": 38, "550 nm": 44, "633 nm": 45, "650 nm": 46}, "permittivity_at_633_nm": {"ε1": 2.5, "ε2": 15}, "interband_ε2": {"0.5 eV": 28, "0.75 eV": 28, "1 eV": 23, "1.25 eV": 19, "1.5 eV": 17, "2 eV": 15, "3 eV": 10, "5 eV": 12}, "colour_CIELAB": {"L*": 72, "a*": 0, "b*": 6, "C*": 6}, "sunlight_absorbed_by_an_opaque_piece_percent": 52, "daylight_through_a_10_nm_film_percent": 35, "width_of_hyperbolic_range_eV": 0.0, "absorption_of_a_small_sphere_in_water_um2_per_um3": {"400 to 700 nm": 18, "700 to 1350 nm": 7.0}, "mean_interband_ε2_from_800_to_2500_nm": 23}, "ground_state": {"method": "r²SCAN", "program": "our DFT code", "energy_above_hull_meV_per_atom": 0, "magnetic_order_without_4f_moments": "ferromagnetic"}, "notes_on_the_results": {"notes": ["The free electrons' plasma energy is 3.12 eV (3.0 along a, 2.5 along b and 3.7 along c). The plasmon is given for light polarised along c, where the crystal conducts best. That polarisation's ε₁ first rises through zero at 2.00 eV, but with an ε₂ of 8.4 that is too damped to count as a plasmon. The lowest zero that is sharp, or has little loss, is the plasmon at 13.52 eV.", "Up to 8 eV, the mean ε₂ of the transitions between bands has a local peak of 12 at 5.1 eV. For light polarised along c, the ε₂ of the transitions between bands is already over 1 at 0.3 eV, the lowest energy that is looked at, so no onset is given. A clear window, in which it stays under 1 just above the plasmon, is looked for only where the plasmon lies under 5 eV.", "At 633 nm, by axis, ε is 3.9 + 13i along a, 4.1 + 23i along b and −0.57 + 8.8i along c. Depending on the polarisation, it reflects 42% along a, 53% along b and 41% along c, a contrast of 12 points.", "The absorption of a small sphere of it in water has no strong, clear peak between 0.5 and 5 eV, but rises to 41 μm² per μm³ by 5 eV. The sphere's plasmon needs ε₁ near −3.5 and a small ε₂.", "From 0.46 eV to 1.99 eV, ε₁ is negative for one polarisation and positive for another, and that is the widest of several such stretches. But to count as hyperbolic it has to be larger in size than ε₂ in both, and no such range is 0.05 eV wide. Within that stretch it comes nearest at 1.16 eV, where ε is 1.9 + 16i along a, 11 + 21i along b and −7.9 + 23i along c.", "The remaining notes are on the crystal's structure and ground state.", "DFT often gives a metal weak moments, outside its 4f shells, that the real one lacks, so this one's may not be real."]}, "run_times": {"this_property": ["Our DFT code, r²SCAN single point with independent-particle optics (4 atoms, 2,160 k-points, 38 empty bands, spin-polarised): 4.7 min on 16 vCPUs (AMD EPYC)."]}}